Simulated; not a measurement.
{"material": "amorphous SiO₂/largely crystalline HfO₂ with an oxide layer of 75% Sc and 25% Ta", "family": "dipole layers between amorphous silica and largely crystalline hafnia", "design": {"dopant": "Ta", "codopant": "Sc", "share": 75}, "added_cations_1e14_per_cm2": {"Sc": 5.44, "Ta": 1.81}, "method": "Learned potentials made this structure. NEP89 quenched the two films, and PET-MAD relaxed them, and then, with every mass set to 25 u, melted the middle of the stack at 5000 K, held it at 3200 K for 4.5 ps, cooled it to 1400 K in 9 ps and then to 100 K, and relaxed it. r²SCAN at 500 eV (PAW, Γ point, dipole correction) then relaxed it for up to 12 steps, towards 0.12 eV/Å. Atoms tagged 0 stayed where the potentials put them, and those tagged 2 moved as one body. The undoped stacks' and crystalline oxides' values were calculated beforehand in the DFT code, with the same PAW files. A threshold shift is the vacuum step of a blank, which is the same stack with a layer of HfO₂, less this stack's.", "check_against_measurements": "This method missed its check: for six elements, differences between mean shifts were 0.32 V off, where 0.25 was allowed and predicting no change gives 0.44. That supports a large change's direction, and not its size. The other quantities are unchecked. Measured with Sc alone, in other stacks: −0.05 V for a whole film of its oxide, with fixed charge taken out (Adachi et al., ECS Transactions 11(4), 157, 2007).", "limits": "There is no silicon channel, gate metal or fixed charge, and the layer was put at the interface by hand. The potentials have no explicit long-range electrostatics. PET-MAD's energies favour large dipoles more than r²SCAN's do, so it probably exaggerates differences between layers. The slab's free faces can set its gap. The melt's height is fixed by an assumed volume for each oxide, which the added thickness mostly repeats.", "note": "This is one small glass. Its step scatters from glass to glass by 0.6 to 1.2 V, depending on the layer, so only the mean of many is a prediction. A state's shares are as the DFT code divides it among the atoms, and another division would give other shares.", "zero_of_the_shifts": "The blank only adds HfO₂ to HfO₂, which should shift nothing, yet its vacuum step lies 0.26 ± 0.05 V from that of the stack with no layer, for an unknown cause. So the zero of these shifts is unsure by about that much, and those from the blank were mostly more negative than the measured ones. This layer's mean shift is negative from the blank and positive from the stack with no layer, so the calculation doesn't show which way it moves a threshold.", "threshold_shift_of_all_cells_V": {"mean": -0.131, "standard_error": 0.081, "cells": 126, "mean_from_the_stack_with_no_layer": 0.129}, "r2SCAN": {"vacuum_step_hafnia_less_silica_eV": -1.727, "slab_gap_eV": 3.763, "highest_filled_state_shares": {"O": 0.95, "Si": 0.0, "Hf": 0.05, "Ta": 0.0, "Sc": 0.0}, "lowest_empty_state_shares": {"O": 0.48, "Si": 0.0, "Hf": 0.5, "Ta": 0.0, "Sc": 0.01}, "threshold_shift_V": 0.636, "largest_force_left_eV_per_angstrom": 0.072, "dopants": {"Sc": {"effective_coordination_number": 5.45, "oxygen_bond_angstrom": 2.132, "share_of_its_oxygens_on_Si": 0.25, "share_of_its_oxygens_on_Hf": 0.67}, "Ta": {"effective_coordination_number": 5.27, "oxygen_bond_angstrom": 1.947, "share_of_its_oxygens_on_Si": 0.09, "share_of_its_oxygens_on_Hf": 0.55}}, "Si_O_Si_bridges": 43, "oxygens_on_one_Si": 10, "O_O_bonds": 0}, "structure_from_the_learned_potentials": {"cell_angstrom": [10.5, 10.5, 29.0], "elements": "O O O Si O O Si Si O O O O O O Si O O Si Si O O O Si O O Si Si Si Si O O O Si Si O O O O O O O O O Si O Si O O O O O O Si Si Si O Si O Si O Si O O Si O Si Si O O O O O O O Hf Hf O O O Hf O O O Hf O Hf Hf O O O O Hf O Hf O O Hf O Hf O Hf O O Hf O Hf O O O O O O Hf O O O O Hf Hf Hf O O O O O Hf O Hf O O O Hf Hf Hf O O Hf O Hf O O O O O O Ta O Sc O O O O O O Sc Ta Sc O Sc O O O O O Sc Sc", "tags": "0101010001001100011110011111000000101000011100110011001110000000111100112121111221111222211111112111122221221222211122112221111212112112212211211111111111111111111111", "positions_angstrom": [[1.491, 1.993, 8.718], [2.215, 4.294, 10.045], [9.067, 2.102, 5.212], [5.555, 6.629, 14.724], [9.126, 8.83, 7.37], [4.484, 5.058, 11.286], [10.117, 4.784, 8.094], [3.852, 3.66, 6.381], [1.049, 8.034, 7.436], [4.542, 8.747, 10.19], [8.272, 7.332, 5.369], [5.706, 0.946, 7.939], [7.348, 2.169, 9.592], [0.334, 10.126, 8.977], [5.2, 6.271, 6.995], [8.322, 10.027, 5.174], [3.523, 3.583, 7.941], [0.682, 1.005, 9.744], [2.991, 5.483, 10.847], [2.338, 5.55, 12.39], [8.694, 8.887, 11.606], [2.605, 4.09, 5.468], [10.39, 8.672, 8.372], [1.669, 0.794, 11.032], [9.041, 6.249, 11.545], [8.364, 2.12, 10.847], [7.493, 9.913, 11.304], [9.484, 4.728, 11.207], [1.323, 4.971, 5.843], [8.034, 4.657, 5.566], [4.728, 7.453, 5.99], [4.507, 6.543, 8.443], [7.152, 0.854, 8.69], [3.943, 8.838, 6.285], [2.721, 6.931, 10.071], [4.949, 4.838, 6.291], [10.007, 4.691, 9.679], [9.481, 3.463, 7.39], [6.614, 1.457, 5.493], [8.233, 0.871, 7.471], [0.058, 4.29, 5.104], [7.296, 10.07, 9.68], [3.064, 2.59, 12.558], [3.772, 7.812, 9.129], [1.112, 4.947, 7.471], [1.286, 8.006, 5.824], [9.843, 1.723, 10.306], [3.713, 2.129, 10.065], [4.82, 10.1, 5.859], [6.773, 6.34, 7.256], [8.306, 3.624, 11.453], [10.069, 7.749, 9.653], [9.26, 3.594, 5.772], [5.319, 1.043, 6.348], [2.703, 3.021, 9.166], [3.958, 6.284, 14.409], [3.128, 1.447, 11.401], [9.29, 6.03, 7.454], [9.034, 8.709, 5.745], [0.013, 8.662, 5.096], [8.076, 6.075, 6.373], [2.578, 8.879, 5.435], [1.52, 6.485, 5.346], [8.101, 0.973, 5.848], [6.184, 9.344, 12.064], [4.581, 9.251, 11.733], [9.741, 7.709, 11.246], [3.631, 8.341, 12.65], [3.565, 8.89, 7.864], [4.25, 2.17, 5.952], [4.115, 0.292, 11.893], [7.873, 0.922, 11.846], [6.895, 5.449, 23.198], [5.568, 6.192, 16.302], [4.183, 5.686, 23.298], [5.135, 0.372, 18.348], [8.531, 10.477, 15.352], [4.3, 1.846, 19.35], [9.468, 1.692, 17.737], [4.3, 1.784, 23.337], [8.207, 0.335, 23.34], [2.283, 4.051, 19.836], [0.832, 0.382, 16.294], [8.226, 5.679, 17.992], [1.129, 8.705, 17.679], [6.964, 7.377, 22.512], [1.401, 3.642, 21.729], [5.261, 7.399, 23.731], [10.481, 3.566, 23.317], [9.867, 3.917, 15.172], [4.583, 8.866, 19.126], [0.098, 0.032, 18.116], [1.393, 8.323, 15.059], [6.793, 9.723, 15.623], [8.248, 1.642, 20.855], [4.863, 2.938, 14.5], [9.557, 9.157, 23.133], [3.153, 10.41, 17.783], [5.12, 7.378, 17.894], [6.34, 5.423, 13.952], [7.642, 8.786, 19.478], [8.023, 8.135, 23.904], [8.31, 6.259, 21.367], [9.173, 5.186, 22.892], [5.69, 2.033, 21.904], [4.293, 3.822, 19.144], [2.714, 2.193, 22.256], [4.893, 5.473, 21.483], [1.268, 10.413, 19.749], [2.329, 5.099, 22.735], [2.978, 0.075, 23.497], [8.482, 9.09, 21.423], [6.385, 3.955, 21.75], [6.548, 9.052, 17.463], [3.175, 9.468, 21.181], [1.761, 7.061, 19.97], [10.256, 6.846, 23.378], [4.172, 9.013, 22.967], [6.035, 2.65, 16.101], [2.022, 7.357, 13.343], [4.63, 3.734, 23.812], [5.491, 0.094, 23.458], [8.018, 3.373, 22.796], [7.297, 4.208, 16.95], [9.93, 6.705, 18.368], [0.768, 5.421, 19.087], [6.451, 3.859, 19.747], [9.384, 1.878, 22.674], [9.357, 4.228, 18.926], [0.205, 0.429, 23.285], [6.639, 1.814, 17.941], [8.127, 2.536, 19.029], [6.827, 0.193, 21.832], [2.572, 8.884, 19.269], [4.084, 5.8, 18.471], [2.876, 7.427, 23.193], [1.686, 0.297, 21.764], [6.135, 8.124, 14.615], [1.293, 6.904, 21.986], [5.798, 8.848, 21.564], [0.35, 1.948, 21.219], [0.178, 5.239, 21.199], [0.835, 8.873, 22.1], [9.074, 9.396, 18.433], [1.554, 5.583, 17.229], [2.385, 9.575, 16.151], [0.8, 6.015, 14.544], [8.009, 4.678, 15.061], [0.558, 7.875, 12.152], [7.698, 2.605, 15.015], [3.174, 0.052, 14.819], [2.609, 4.072, 14.84], [5.47, 0.639, 16.148], [8.774, 6.298, 16.14], [9.619, 1.686, 15.48], [0.825, 4.134, 14.008], [2.989, 2.002, 14.47], [4.337, 3.591, 17.16], [3.426, 5.319, 16.373], [0.087, 4.22, 12.27], [3.569, 8.03, 16.724], [6.941, 6.937, 18.919], [6.623, 10.463, 19.764], [0.882, 2.19, 14.292], [4.285, 4.484, 13.178], [0.283, 6.986, 16.361]]}, "structure_after_r2SCAN": {"cell_angstrom": [10.5, 10.5, 29.0], "elements": "O O O Si O O Si Si O O O O O O Si O O Si Si O O O Si O O Si Si Si Si O O O Si Si O O O O O O O O O Si O Si O O O O O O Si Si Si O Si O Si O Si O O Si O Si Si O O O O O O O Hf Hf O O O Hf O O O Hf O Hf Hf O O O O Hf O Hf O O Hf O Hf O Hf O O Hf O Hf O O O O O O Hf O O O O Hf Hf Hf O O O O O Hf O Hf O O O Hf Hf Hf O O Hf O Hf O O O O O O Ta O Sc O O O O O O Sc Ta Sc O Sc O O O O O Sc Sc", "tags": "0101010001001100011110011111000000101000011100110011001110000000111100112121111221111222211111112111122221221222211122112221111212112112212211211111111111111111111111", "positions_angstrom": [[1.491, 1.993, 8.718], [2.233, 4.31, 10.052], [9.067, 2.102, 5.212], [5.642, 6.798, 14.712], [9.126, 8.83, 7.37], [4.52, 5.122, 11.259], [10.117, 4.784, 8.094], [3.852, 3.66, 6.381], [1.049, 8.034, 7.436], [4.572, 8.757, 10.162], [8.272, 7.332, 5.369], [5.706, 0.946, 7.939], [7.354, 2.165, 9.603], [0.359, 10.111, 8.997], [5.2, 6.271, 6.995], [8.322, 10.027, 5.174], [3.523, 3.583, 7.941], [0.706, 0.998, 9.752], [3.015, 5.507, 10.837], [2.388, 5.595, 12.394], [8.731, 8.892, 11.594], [2.605, 4.09, 5.468], [10.39, 8.672, 8.372], [1.696, 0.819, 11.045], [9.088, 6.251, 11.567], [8.388, 2.113, 10.845], [7.53, 9.913, 11.288], [9.521, 4.732, 11.208], [1.323, 4.971, 5.843], [8.034, 4.657, 5.566], [4.728, 7.453, 5.99], [4.507, 6.543, 8.443], [7.152, 0.854, 8.69], [3.943, 8.838, 6.285], [2.726, 6.954, 10.07], [4.949, 4.838, 6.291], [10.014, 4.691, 9.677], [9.481, 3.463, 7.39], [6.614, 1.457, 5.493], [8.233, 0.871, 7.471], [0.058, 4.29, 5.104], [7.319, 10.068, 9.669], [3.125, 2.631, 12.543], [3.782, 7.819, 9.123], [1.112, 4.947, 7.471], [1.286, 8.006, 5.824], [9.858, 1.706, 10.299], [3.723, 2.144, 10.046], [4.82, 10.1, 5.859], [6.773, 6.34, 7.256], [8.363, 3.611, 11.466], [10.072, 7.731, 9.639], [9.26, 3.594, 5.772], [5.319, 1.043, 6.348], [2.7, 3.03, 9.164], [4.049, 6.429, 14.383], [3.16, 1.479, 11.398], [9.29, 6.03, 7.454], [9.034, 8.709, 5.745], [0.013, 8.662, 5.096], [8.076, 6.075, 6.373], [2.578, 8.879, 5.435], [1.52, 6.485, 5.346], [8.101, 0.973, 5.848], [6.219, 9.344, 12.032], [4.623, 9.288, 11.692], [9.77, 7.711, 11.233], [3.67, 8.401, 12.62], [3.565, 8.89, 7.864], [4.25, 2.17, 5.952], [4.174, 0.33, 11.85], [7.903, 0.915, 11.848], [6.892, 5.763, 23.153], [5.646, 6.382, 16.295], [4.18, 6.0, 23.253], [5.169, 0.593, 18.281], [8.58, 10.66, 15.414], [4.307, 2.051, 19.29], [9.518, 1.918, 17.708], [4.297, 2.097, 23.292], [8.204, 0.648, 23.295], [2.286, 4.305, 19.787], [0.863, 0.542, 16.241], [8.266, 5.926, 17.896], [1.175, 8.917, 17.656], [6.962, 7.69, 22.467], [1.398, 3.956, 21.684], [5.259, 7.713, 23.686], [10.478, 3.88, 23.272], [9.987, 4.056, 15.129], [4.603, 9.067, 19.093], [0.112, 0.226, 18.066], [1.42, 8.472, 14.993], [6.824, 9.935, 15.591], [8.243, 1.947, 20.808], [4.971, 3.085, 14.433], [9.555, 9.47, 23.088], [3.212, 10.595, 17.698], [5.136, 7.578, 17.867], [6.441, 5.596, 13.95], [7.621, 9.032, 19.455], [8.021, 8.448, 23.86], [8.308, 6.573, 21.322], [9.171, 5.5, 22.847], [5.688, 2.346, 21.86], [4.31, 4.022, 19.077], [2.711, 2.506, 22.211], [4.891, 5.787, 21.438], [1.296, 10.71, 19.682], [2.326, 5.412, 22.69], [2.975, 0.389, 23.452], [8.48, 9.404, 21.378], [6.382, 4.268, 21.705], [6.564, 9.304, 17.433], [3.178, 9.774, 21.138], [1.783, 7.335, 19.936], [10.254, 7.16, 23.333], [4.17, 9.327, 22.922], [6.133, 2.867, 16.052], [2.066, 7.445, 13.313], [4.628, 4.047, 23.767], [5.488, 0.408, 23.413], [8.015, 3.687, 22.751], [7.41, 4.39, 16.894], [9.976, 6.935, 18.257], [0.798, 5.685, 19.047], [6.427, 4.121, 19.696], [9.382, 2.192, 22.629], [9.37, 4.5, 18.898], [0.203, 0.742, 23.24], [6.672, 2.048, 17.902], [8.161, 2.8, 18.961], [6.824, 0.507, 21.787], [2.597, 9.152, 19.251], [4.103, 6.002, 18.417], [2.874, 7.74, 23.148], [1.684, 0.61, 21.719], [6.197, 8.303, 14.61], [1.29, 7.217, 21.941], [5.795, 9.161, 21.519], [0.348, 2.256, 21.177], [0.175, 5.55, 21.15], [0.832, 9.186, 22.056], [9.106, 9.598, 18.474], [1.604, 5.785, 17.192], [2.413, 9.727, 16.1], [0.909, 6.118, 14.529], [8.142, 4.838, 14.974], [0.603, 7.909, 12.109], [7.792, 2.79, 14.956], [3.235, 0.168, 14.764], [2.733, 4.208, 14.792], [5.516, 0.874, 16.096], [8.846, 6.473, 16.031], [9.711, 1.862, 15.458], [0.956, 4.238, 13.961], [3.121, 2.128, 14.471], [4.399, 3.802, 17.096], [3.472, 5.525, 16.332], [0.156, 4.255, 12.244], [3.601, 8.184, 16.65], [6.982, 7.174, 18.834], [6.631, 10.726, 19.722], [1.013, 2.324, 14.305], [4.375, 4.618, 13.176], [0.331, 7.149, 16.287]]}, "run_times": ["melt and quench of 2 cells with the learned potential PET-MAD, 64 runs (166 atoms): 2,144 to 5,477 s each on 4 vCPUs (AMD EPYC, Intel Xeon).", "r²SCAN relaxation, 127 runs (166 atoms): 121 to 1,001 s each on 16 vCPUs (AMD EPYC, Intel Xeon).", "HSE06 single point, 4 runs (166 atoms): 422 to 528 s each on 16 vCPUs (AMD EPYC)."]}